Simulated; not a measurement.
{"formula": "Cu2Ta4O11", "space_group": "C2/c", "property": "spin–orbit splittings at the band edges", "method": {"name": "r²SCAN with spin–orbit coupling", "program": "dft", "known_error": "In our tests on 11 semiconductors with no atom heavier than tellurium, r²SCAN's split-off energies were typically 5% under the measured ones (in Carrier and Wei, arXiv:cond-mat/0403409), while its gaps are usually too narrow, and its spin splittings have had only one test against measurement (Sakano et al., arXiv:1205.3005)."}, "notes": ["The bands, and so the gap, were made self-consistent with spin–orbit coupling, with no atom moved.", "The crystal has an inversion, which with time reversal keeps every level twofold, so no band's spins are split.", "Coordinates of k are in the reciprocal axes of the conventional cell.", "The remaining notes are on the crystal's structure and ground state.", "r²SCAN binds monovalent Cu in oxides too weakly against divalent Cu and the metal, by about 0.1 eV for each Cu atom in our test against measurement. So it makes Cu₂O unstable against CuO and Cu, though the real one is stable.", "r²SCAN puts Cu's and Ag's filled d levels too high, so such a compound's gap is typically 0.8 to 1.5 eV too narrow, and can close."], "values": {"r²SCAN_gap_without_the_coupling_eV": 1.47, "r²SCAN_gap_with_the_coupling_eV": 1.42, "valence_top_at": "Γ", "conduction_bottom_at": "zone-boundary point k = (1, 0, 0)", "valence_spin_splitting_meV": 0, "valence_spin_splitting_coefficient_α_eV_Å": 0, "conduction_spin_splitting_meV": 0, "conduction_spin_splitting_coefficient_α_eV_Å": 0}, "structure": {"cell": {"a": 10.814, "b": 6.196, "c": 12.961, "beta": 106.21}, "sites": [["Cu", "4a", 0, 0, 0], ["Cu", "4b", 0, 0.5, 0], ["Ta", "4c", 0.25, 0.25, 0], ["Ta", "4e", 0, 0.6013, 0.25], ["Ta", "8f", 0.1814, 0.0568, 0.2515], ["O", "4e", 0, -0.0155, 0.25], ["O", "8f", 0.0813, 0.3669, 0.9078], ["O", "8f", 0.1228, 0.3603, 0.2502], ["O", "8f", 0.1571, 0.2638, 0.7225], ["O", "8f", 0.159, 0.0835, 0.09], ["O", "8f", 0.2351, 0.008, 0.9014]], "relaxed_in": "r²SCAN", "starting_structure": "a calculated one from the Materials Project"}, "ground_state": {"method": "r²SCAN", "program": "dft", "energy_above_hull_meV_per_atom": 34, "magnetic_order": "none"}, "notes_on_the_results": {"notes": ["Without the coupling, neither edge is a threefold level that lies clear of the other bands, so no split-off energy is given."]}, "run_times": {"this_property": ["r²SCAN+SOC single point with band energies (34 atoms, 30 k-points, with a search for the band edges over many further k-points): 60 s on 16 vCPUs (AMD EPYC)."]}}